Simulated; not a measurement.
{"formula": "Sc(TeO3)F", "space_group": "Pnna", "property": "point defect", "of": {"defect": "Zr on Sc's site", "site": ["Sc", "4c", 0.25, 0, 0.1776]}, "method": {"name": "DD-RSH-CAM supercell at one k-point, with the atoms held where r²SCAN left them after a search in PBEsol, and corrected for its size", "program": "VASP 6.6.1, with our DFT code for the band gap and the permittivities, and pydefect 0.10.1 for the correction", "known_error": "Seventeen donors' levels were 0.19 eV from measured ones on average, but the six deeper than 0.1 eV were 0.4 off and the worst 1.7."}, "notes": ["Where Zr has a partly filled d or f shell, its levels are less sure, since its structures and spins come from semilocal functionals, and a hybrid too can misplace such a shell.", "Each charge's spin was chosen at a k-point that splits degenerate levels, and in PBEsol unless another came close there, so a higher one may be the true one. Only the nearest neighbours are listed, so longer bonds may be left out.", "In our tests on nine oxides of Zn, Cd or main-group metals, DD-RSH-CAM's gap was always wider than the measured one, by 0.7 eV on average. So this gap may be too wide, and levels may lie nearer one edge or both than is given.", "The remaining notes are on the crystal's structure and ground state.", "The gap in r²SCAN is typically 20 to 30% too narrow, by our tests."], "caution": "Some of these results are doubtful; see the notes after them.", "structure": {"cell": {"a": 5.796, "b": 22.125, "c": 5.538}, "sites": [["Sc", "4c", 0.25, 0, 0.1776], ["Sc", "4d", 0.072, 0.25, 0.25], ["Te", "8e", 0.2067, 0.6076, 0.8046], ["O", "8e", 0.0455, 0.1606, 0.3508], ["O", "8e", 0.0561, 0.5505, 0.5948], ["O", "8e", 0.1367, 0.5608, 0.0749], ["F", "8e", 0.1849, 0.7315, 0.5019]], "relaxed_in": "r²SCAN", "starting_structure": "a measured one from the Crystallography Open Database"}, "values": {"host_band_gap_eV": 5.94, "stable_charges": [1, -1], "transition_levels": [{"charges": "+1/-1", "above_valence_band_eV": 4.57, "below_conduction_band_eV": 1.37}]}, "ground_state": {"method": "r²SCAN", "program": "our DFT code", "energy_above_hull_meV_per_atom": 0, "magnetic_order": "none"}, "notes_on_the_results": {"notes": ["Charges from +1 to −1 were calculated, in a supercell of 192 atoms whose images lie 11.6 Å apart. There, at one mean-value k-point, away from Γ, VASP relaxed twelve defect structures with PBEsol, and then, with r²SCAN, the best at each charge that the defect held. A relaxation stops, often at its first step in the second functional, once it is predicted to gain under 4 meV more in the first or 8 meV in the second, and that gain is counted. One that runs out of steps may have up to 50 meV left. The size correction (after Kumagai and Oba) uses a static permittivity taken as 11.1 to 14.3 by axis. In our DFT code's perturbation theory with r²SCAN a polar vibration is too near zero in frequency to fix the permittivity, and that vibration is taken as real and very soft. Of two sites it is on the one that is lowest at a charge of +1, by 0.56 eV in PBEsol. Its other charges were started only there, and on another site its levels may differ.", "VASP then ran DD-RSH-CAM on four of the defect's structures and on the perfect cell, with the atoms held. Those are the states that were stable in r²SCAN or might become so, with any other spin that lay lowest in PBEsol but that neither of the two could hold, and the hybrid hasn't tested any other charge. The valence-band top is the perfect cell's highest level, moved by r²SCAN's step from its k-point to the true top, and the gap of 5.9 eV is DD-RSH-CAM's by our DFT code. These values leave out spin–orbit coupling, which narrows the ground state's gap by 0.02 eV. DD-RSH-CAM's share of exact exchange falls from 100% at short range to 27% at long range, which is the inverse of the crystal's electronic permittivity, and is half way between at 0.4 Å.", "As the Fermi level rises through the gap, the defect's charge goes from +1 to −1. (+1/−1) lies 4.57 eV above the valence-band top and 1.37 eV below the conduction-band bottom. It takes more than one electron at once (negative U), and there the charge 0 lies 0.25 eV higher.", "Counting from the valence-band top, the study from r²SCAN's energies, in HSE06's gap of 4.6 eV, has (+1/0) at 3.27 eV; (0/−1) unsettled at 3.74 eV. That puts (+1/0) 1.33 eV below HSE06's conduction-band bottom. That study's energy at a charge of 0 isn't plain r²SCAN's, whose self-interaction tends to spread a carrier. The trapped electron's energy is taken from its orbital, as calculated in the same structure without that carrier.", "At a charge of +1, it has 6 O at 2.03 to 2.17 Å, where Sc had 6 O at 2.03 to 2.19 Å. At a charge of −1, it has 6 O at 1.96 to 2.24 Å, where Sc had 6 O at 2.03 to 2.19 Å.", "At a charge of −1, DD-RSH-CAM leaves a force of 1.6 eV/Å, net of any in the perfect cell, on an atom, so that state might gain up to some tenths of an eV by relaxing. With self-interaction taken out, the study in r²SCAN traps an electron 1.33 eV from the conduction-band bottom, at a charge of 0. Methods can differ by half an eV or more on such a carrier, even on one structure."]}, "run_times": {"this_property": ["Our DFT code, r²SCAN DFPT permittivity and Born charges with their ground state (48 atoms, 18 k-points, further k-points of its own for the field's response): 89 s on 16 vCPUs (AMD EPYC).", "Our DFT code, RPA@r²SCAN dielectric matrix at one q-point with its ground state (48 atoms, 2 k-points, 2,962 empty bands, 100 eV screening cutoff): 5.6 min on 16 vCPUs (Intel Xeon).", "Our DFT code, DD-RSH-CAM single point (48 atoms, 12 k-points): 5.6 min on 32 vCPUs (Intel Xeon).", "Our DFT code, DD-RSH-CAM's screened stand-in single point with band energies (48 atoms, 12 k-points, bands at 1 k-point): 4.8 min on 32 vCPUs (Intel Xeon).", "Our DFT code, r²SCAN single point (48 atoms, 18 k-points): 24 s on 4 vCPUs (Intel Xeon).", "Our DFT code, HSE06 single point with band energies (48 atoms, 12 k-points, bands at 1 k-point): 3.4 min on 32 vCPUs (Intel Xeon).", "Our DFT code, r²SCAN single point with band energies (48 atoms, 30 k-points, bands at 4 k-points): 24 s on 16 vCPUs (Intel Xeon).", "Our DFT code, r²SCAN DFPT Γ-point phonons, permittivity and Born charges with their ground state (48 atoms, 18 k-points, further k-points of its own for the field's response): 3.6 min on 16 vCPUs (AMD EPYC).", "pydefect, finite-size charge corrections, 21 runs: 2 to 6 s each on 4 vCPUs, summing to 65 s.", "Its runs, timed or not, include those on the perfect crystal, and the semilocal search for the defect's structures."]}}